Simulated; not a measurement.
{"formula": "RbGdSe4", "space_group": "P4/nbm", "property": "magnetocrystalline anisotropy and orbital moments", "method": {"name": "r²SCAN with spin–orbit coupling, in the projected form, by second variation, and then self-consistently", "program": "dft", "known_error": "On insulators of Gd and Eu in our tests, the results that passed our checks missed the measured anisotropy by up to 0.4 meV for each such atom. r²SCAN has no unique form for spins that can tilt. On 60 random magnets with small cells, in the DFT code but with older PAW data and coarser k-meshes, the spin–orbit part in its multicollinear form, which we trust less, differed from the projected form's by a median of 21%, and had the other sign for 6."}, "notes": ["In the calculated order, spins are opposed in all of the Gd–Gd pairs at 4.44 Å and in none at 6.29 Å. The real crystal's pattern can be another.", "A half-filled f shell has next to no orbital moment, so its own anisotropy is small. In our tests on gadolinium and on compounds of it and of europium, the results that passed our checks missed the measured anisotropy by up to 0.4 meV for each such atom in insulators, in r²SCAN, and by up to 1.8 in metals, in PBEsol.", "The anisotropy is for 0 K, and includes the dipolar energy. We haven't tested the orbital moments against measurements.", "The remaining notes are on the crystal's structure and ground state.", "r²SCAN+rVV10 can choose the wrong magnetic order, or give one to a crystal that really has none."], "caution": "Some of these results are doubtful; see the notes after them.", "structure": {"origin_choice": 2, "cell": {"a": 6.286, "c": 8.52}, "sites": [["Rb", "2a", 0.25, 0.25, 0], ["Gd", "2b", 0.25, 0.25, 0.5], ["Se", "8m", 0.1151, 0.8849, 0.2972]], "relaxed_in": "r²SCAN+rVV10", "starting_structure": "a calculated one from the Open Quantum Materials Database"}, "values": {"anisotropy_constant_MJ_per_m3": -0.32, "anisotropy_energy_meV_per_magnetic_atom": -0.34, "easy_plane_at_right_angles_to": "c", "direction_is_clear_of_the_known_error": false, "orbital_moments_μB": {"spins along c": {"Gd": 0.015}, "spins along a": {"Gd": 0.019}}}, "ground_state": {"method": "r²SCAN+rVV10", "program": "dft", "energy_above_hull_meV_per_atom": 0, "magnetic_order": "antiferromagnetic"}, "notes_on_the_results": {"notes": ["Spin–orbit coupling is added to the collinear state by second variation, and then self-consistently. In r²SCAN the spin moments within atomic spheres are Gd ±7.02 μB. Without spin–orbit coupling, and on a rough k-mesh, the gap is about 1.0 eV. With the coupling, the narrowest in the self-consistent runs is 0.90 eV.", "The spins come out lying in the plane at right angles to c. Along c they cost 0.341 meV per magnetic atom more, so K = −0.325 MJ/m³, to within about 0.010 from the k-points and their smearing. K is less than semilocal functionals can miss by for half-filled f shells, so which direction is easier isn't settled.", "In meV per magnetic atom, the energy along a less that along c is made of −0.43 from spin–orbit coupling in second variation, +0.03 from making it self-consistent and +0.06 from the dipolar fields between the atoms (without a sample's shape). Half the change in each element's spin–orbit energy is Rb +0.00, Gd −0.23, Se −0.21. That splits what two elements cause together equally between them, and would add up to the first part if second order were exact.", "Orbital moments are means over a site's atoms, projected on orthogonalised (Löwdin) atomic orbitals, in second variation, and positive where parallel to the atom's spin.", "The dipolar part is summed over the spin density of the run without spin–orbit coupling. It leaves out each atom's field on itself, taking an atom to be all the points that lie nearest to it.", "In its projected form, r²SCAN sees the spin density only along the direction that is being tested, so a tilt of the spins away from that direction has no exchange field.", "The finest k-mesh has 432 points, with a smearing of 0.05 eV. The directions are compared by their free energies at that smearing. The PAW data and the cutoff, of 495 eV, are the defaults of the DFT code.", "The remaining notes are on the crystal's structure and ground state.", "At its size, the gap in r²SCAN+rVV10 is typically 20 to 40% too narrow, by our tests, and can be under half the real one."]}, "run_times": {"this_property": ["r²SCAN single point (12 atoms, 54 k-points, spin-polarised): 9 s on 16 vCPUs (Intel Xeon).", "NumPy and SciPy, dipolar sum over the spin density: 4 s on 16 vCPUs (Intel Xeon).", "r²SCAN single point with force-theorem magnetic anisotropy, continued from the converged state (12 atoms, 54 k-points, 432-point k-mesh for the non-self-consistent bands, spin-polarised): 54 s on 16 vCPUs (Intel Xeon).", "r²SCAN+SOC single point, 2 runs (12 atoms, 432 k-points, non-collinear): 80 s to 1.8 min each on 16 vCPUs (Intel Xeon).", "Together these used 67 vCPU-minutes."]}}